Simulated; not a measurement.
{"formula": "Ca2PdZn6", "space_group": "P-3m1", "property": "electric field gradients and quadrupole couplings", "method": {"name": "r²SCAN", "program": "our DFT code", "known_error": "In our tests on 74 crystals, 83 quadrupole couplings of various elements lay typically 10% from the measured ones, and within 25% four times in five, though small ones can be far off."}, "notes": ["The gradients are for atoms at rest. Vzz is the tensor's principal value of largest size. A coupling is the size of eQVzz/h, for the isotope's tabulated quadrupole moment Q (Stone, IAEA, INDC(NDS)-0833, 2021).", "The gradient at Pd is what is left of large parts that cancel. In our repeats of gradients over 0.3 × 10²¹ V/m² that passed our other checks, our DFT code's and VASP's sizes differed by over a quarter at 3 of 36 sites of Pd and 12 of 55 of Pt."], "caution": "Some of these results are doubtful; see the notes after them.", "structure": {"cell": {"a": 5.62, "c": 5.949}, "sites": [["Ca", "2d", "1/3", "2/3", 0.1387], ["Pd", "1a", 0, 0, 0], ["Zn", "6i", 0.1749, 0.8251, 0.6641]], "relaxed_in": "r²SCAN", "starting_structure": "a calculated one from the Alexandria database"}, "values": {"sites": {"Ca": {"Vzz_1e21_V_per_m2": 0.69, "asymmetry": 0.0, "isotope": "43Ca", "quadrupole_coupling_size_MHz": 0.685, "highest_NQR_line_MHz": 0.147}, "Pd": {"Vzz_1e21_V_per_m2": -0.33, "asymmetry": 0.0, "isotope": "105Pd", "quadrupole_coupling_size_MHz": 5.23, "highest_NQR_line_MHz": 1.57}, "Zn": {"Vzz_1e21_V_per_m2": -2.23, "asymmetry": 0.88, "Vzz_axis": "towards a neighbouring Pd", "isotope": "67Zn", "quadrupole_coupling_size_MHz": 6.59, "highest_NQR_line_MHz": 1.78}}}, "ground_state": {"method": "r²SCAN", "program": "our DFT code", "energy_above_hull_meV_per_atom": 41, "magnetic_order": "none"}, "notes_on_the_results": {"notes": ["At Ca and Pd, a coarser mesh of k-points may change the gradient by up to a quarter, or by 0.04 × 10²¹ V/m² where it is small.", "Where the asymmetry is near 1, Vzz's sign and axis say little."]}, "run_times": {"this_property": ["Our DFT code, r²SCAN single point with electric field gradients, 2 runs (9 atoms): 9 s (1,617 k-points) and 18 s (3,150 k-points) on 16 vCPUs (AMD EPYC)."]}}